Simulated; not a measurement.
{"formula": "Si2ON2", "space_group": "Cmc2_1", "property": "a dopant's or impurity's charge states, levels and formation energy", "of": {"defect": "interstitial Li"}, "series": ["Guests between the atoms in Si2ON2 (Cmc2_1)", "Li between the atoms in different crystals"], "results": {"r²SCAN": {"method": {"name": "r²SCAN supercell at one k-point, searched from several starting structures in PBEsol, corrected for its size, and set against HSE06's band edges, with the energies of the states that are stable or nearly so from a larger supercell of 160 atoms", "program": "VASP 6.6.1 for the supercells and the alignment of the band edges, and our DFT code for the host's permittivities, gap in HSE06 and competing phases, with our own scripts for the search, the relaxations and the size correction", "known_error": "As it's run here, against 10 measured levels of interstitials (all in Si or Ge), this method was 0.08 eV off on average, or 7% of the gap (18% at worst), where guessing mid-gap is 27% off. Any that it didn't find in the gap (2) count as at its edge. That passed our mark. The tests of the method as it's run here weren't blind: the calculation, and our rules for which values count, were refined after results on those cases had been seen, though nothing was fitted to them. Formation energies were checked only for 8 interstitial 3d metals in Si, and were 0.43 eV (16%) from measured ones on average, and mostly too low.", "formation_energies": "They are VASP's, all lowered by 0.01 eV, which is our DFT code's difference from it on single points at a charge of +1, each with its own elements. That is because VASP's PAW files here are lighter."}, "values": {"host_band_gap_in_HSE06_eV": 6.62, "stable_charges": null, "transition_levels": null, "formation_energy_with_fermi_level_at_valence_band_top_eV": {"+1": -2.8}, "formation_energy_with_fermi_level_in_mid_gap_eV": 0.51, "growth_for_these_energies": {"favours_the_defect": "most", "chemical_potentials_from_elements_at_0_K_eV": {"Li": -1.27}, "in_equilibrium_with": ["elemental Si", "solid Si₃N₄ from the Materials Project", "solid LiSiON from the Materials Project"]}}, "bader_charges": {"method": "Bader's partition of r²SCAN's density in our DFT code, on VASP's structures and spins, in units of e. They are usually much smaller than formal charges.", "by_the_cell's_charge": {"+1": {"guest": 0.92, "nearest_neighbours": [{"element": "O", "count": 3, "mean_charge": -1.71, "in_the_perfect_crystal": -1.7}, {"element": "N", "count": 2, "mean_charge": -2.43, "in_the_perfect_crystal": -2.41}]}, "−1": {"guest": 0.89, "nearest_neighbours": [{"element": "O", "count": 2, "mean_charge": -1.7, "in_the_perfect_crystal": -1.7}, {"element": "N", "count": 2, "mean_charge": -2.43, "in_the_perfect_crystal": -2.41}]}, "−3": {"guest": 0.9, "nearest_neighbours": [{"element": "O", "count": 2, "mean_charge": -1.71, "in_the_perfect_crystal": -1.7}]}}}, "second_code": {"method": "Our DFT code repeated the stable states in r²SCAN as single points on VASP's structures and spins, with its own PAW files and its own energies of the elements. It then searched each for a lower electronic state, with the spin free and the atoms held. The structures, the band edges, any change in a larger supercell and any hydrogen-like estimate are taken from the first calculation, so those aren't checked.", "formation_energy_from_the_elements_in_mid_gap": {"VASP_eV": -0.76, "dft_eV": -0.76, "difference_as_percent": -0.9}, "search_by_charge": {"+1": "It found no state more than 0.05 eV lower.", "−1": "It found no state more than 0.05 eV lower.", "−3": "It found no state more than 0.05 eV lower."}}}, "HSE06": {"method": {"name": "HSE06 supercell at one k-point, with the atoms relaxed from where r²SCAN left them after a search in PBEsol, and corrected for its size, with r²SCAN's changes of energy in a larger supercell of 160 atoms", "program": "Our DFT code, after the semilocal runs in VASP 6.6.1, with our own scripts for the search, the relaxations and the size correction", "known_error": "As it's run here, against 9 measured levels of interstitials (all in Si or Ge), this method was 0.13 eV off on average, or 12% of the gap (28% at worst), where guessing mid-gap is 26% off. Any that it didn't find in the gap (2) count as at its edge. That missed our pass mark, since it lacked over a fifth of the levels. It gave no value for 1 more. The tests of the method as it's run here weren't blind: the calculation, and our rules for which values count, were refined after results on those cases had been seen, though nothing was fitted to them."}, "values": {"host_band_gap_eV": 6.6, "stable_charges": [1], "further_charges_may_be_stable": true, "transition_levels": []}}, "DD-RSH-CAM": {"method": {"name": "DD-RSH-CAM supercell at one k-point, with the atoms relaxed from where r²SCAN left them after a search in PBEsol, and corrected for its size, with r²SCAN's changes of energy in a larger supercell of 160 atoms", "program": "Our DFT code, after the semilocal runs in VASP 6.6.1, with our own scripts for the search, the relaxations and the size correction", "known_error": "As it's run here, against 9 measured levels of interstitials (all in Si or Ge), this method was 0.23 eV off on average, or 20% of the gap (54% at worst), and mostly too high, where guessing mid-gap is 26% off. Any that it didn't find in the gap (2) count as at its edge. That missed our pass mark, since it lacked over a fifth of the levels. It gave no value for 1 more. The tests of the method as it's run here weren't blind: the calculation, and our rules for which values count, were refined after results on those cases had been seen, though nothing was fitted to them."}, "values": {"host_band_gap_eV": 8.13, "stable_charges": [1], "further_charges_may_be_stable": true, "transition_levels": []}}}, "formation_energy_from_the_elements_in_mid_gap": {"about": "The guest comes from its element at 0 K, and any atom that it replaces returns to its own, so no compound limits their chemical potentials. The Fermi level is in the middle of HSE06's gap, and each method has its own lowest charge there. The elements have r²SCAN's structures and magnetic orders in each method, but for weak moments and moves worth under 0.05 eV, and any change that r²SCAN found in a larger supercell is added in each. Unless it's noted otherwise, the r²SCAN and rev-vdW-DF2 values are VASP's, shifted by our DFT code's difference from it on single points in r²SCAN. The HSE06 value comes from the same code and supercells as its levels, with no dispersion forces. The rev-vdW-DF2 value comes from single points in VASP on r²SCAN's structures and spins, at each charge within 0.5 eV of the lowest in r²SCAN. HSE06's and rev-vdW-DF2's formation energies haven't been checked against measurements.", "r²SCAN": {"program": "VASP, shifted towards our DFT code", "charge": 1, "energy_eV": -0.76}, "HSE06": {"program": "our DFT code", "charge": 1, "energy_eV": -0.6, "by_charge_with_fermi_level_at_valence_band_top_eV": {"+1": -3.9}}, "rev-vdW-DF2": {"program": "VASP, shifted towards our DFT code", "charge": 1, "energy_eV": -0.85}, "agreement": {"on_the_sign": "they agree", "spread_eV": 0.25, "spread_as_percent_of_the_mean_size": 34}}, "explaining_quantities": {"about": "These are for the first supercell, and the charges that came out stable, except those whose energy is only an estimate. Each functional relaxes from the last one's structure, and stops once it's predicted to gain under 8 meV more (16 in r²SCAN, after its first step), so distances may be a few hundredths of an Å off its own minimum, or still the last one's. One k-point can split bonds that should be equal, by as much as 6% for a soft centre in a narrow gap, and so a splitting of that size doesn't show a real distortion. A guest's move off its site may be false too. Orbitals are Kohn–Sham ones at the supercell's one k-point, which misses the band edges, and count from that functional's own valence-band top with no correction for the cell's charge, so they aren't transition levels. The nearest atoms needn't all be bonded.", "host_band_edges_on_r²SCAN's_structure_with_the_mean_potentials_aligned": {"r²SCAN": {"valence_band_top_eV": 0.0, "conduction_band_bottom_eV": 5.63}, "HSE06": {"valence_band_top_eV": -0.72, "conduction_band_bottom_eV": 5.9}}, "host_static_permittivity_in_r²SCAN_principal_values": [5.4, 6.1, 6.5], "r²SCAN": {"moments_and_shares": "within VASP's atomic spheres", "by_charge": {"+1": {"is_settled": false, "no_atom_moved_in_this_functional": true, "nearest_atoms_Å": {"O": [2.21, 2.26, 2.64], "N": [2.35, 2.36]}, "largest_move_of_a_host_atom_Å": 0.17, "the_cell's_moment_μB": 0, "highest_filled_orbital": {"eV": -0.19, "percent_on_the_guest": 0}, "lowest_empty_orbital": {"eV": 5.98, "percent_on_the_guest": 4}}, "-1": {"is_settled": false, "nearest_atoms_Å": {"O": [2.13], "N": [2.18, 2.18]}, "largest_move_of_a_host_atom_Å": 1.24, "the_cell's_moment_μB": 0, "highest_filled_orbital": {"eV": 2.34, "percent_on_the_guest": 2}, "lowest_empty_orbital": {"eV": 5.64, "percent_on_the_guest": 1}}, "-3": {"is_settled": false, "nearest_atoms_Å": {"O": [2.22], "N": [2.39, 2.41]}, "largest_move_of_a_host_atom_Å": 1.25, "the_cell's_moment_μB": 0, "highest_filled_orbital": {"eV": 2.5, "percent_on_the_guest": 1}, "lowest_empty_orbital": {"eV": 5.39, "percent_on_the_guest": 9}}}}, "HSE06": {"moments_and_shares": "Hirshfeld's and Voronoi's, in our DFT code", "by_charge": {"+1": {"no_atom_moved_in_this_functional": true, "nearest_atoms_Å": {"O": [2.22, 2.26, 2.64], "N": [2.35, 2.36]}, "largest_move_of_a_host_atom_Å": 0.17, "the_cell's_moment_μB": 0, "highest_filled_orbital": {"eV": -0.21, "percent_on_the_guest": 0}, "lowest_empty_orbital": {"eV": 6.93, "percent_on_the_guest": 3}}, "-1": {"is_settled": false, "nearest_atoms_Å": {"O": [2.14], "N": [2.19, 2.19]}, "largest_move_of_a_host_atom_Å": 1.24, "the_cell's_moment_μB": 0, "highest_filled_orbital": {"eV": 2.62, "percent_on_the_guest": 2}, "lowest_empty_orbital": {"eV": 6.66, "percent_on_the_guest": 1}}, "-3": {"is_settled": false, "nearest_atoms_Å": {"O": [2.21], "N": [2.39, 2.41]}, "largest_move_of_a_host_atom_Å": 1.24, "the_cell's_moment_μB": 0, "highest_filled_orbital": {"eV": 2.71, "percent_on_the_guest": 2}, "lowest_empty_orbital": {"eV": 6.34, "percent_on_the_guest": 12}}}}, "DD-RSH-CAM": {"moments_and_shares": "Hirshfeld's and Voronoi's, in our DFT code", "by_charge": {"+1": {"nearest_atoms_Å": {"O": [2.28, 2.32, 2.62], "N": [2.39, 2.39]}, "largest_move_of_a_host_atom_Å": 0.18, "the_cell's_moment_μB": 0, "highest_filled_orbital": {"eV": -0.23, "percent_on_the_guest": 0}, "lowest_empty_orbital": {"eV": 8.48, "percent_on_the_guest": 4}}, "-1": {"is_settled": false, "nearest_atoms_Å": {"O": [1.76, 2.19], "N": [2.23, 2.23]}, "largest_move_of_a_host_atom_Å": 1.27, "the_cell's_moment_μB": 0, "highest_filled_orbital": {"eV": 2.75, "percent_on_the_guest": 1}, "lowest_empty_orbital": {"eV": 8.29, "percent_on_the_guest": 1}}, "-3": {"is_settled": false, "nearest_atoms_Å": {"O": [2.26], "N": [2.42, 2.44]}, "largest_move_of_a_host_atom_Å": 1.26, "the_cell's_moment_μB": 0, "highest_filled_orbital": {"eV": 2.97, "percent_on_the_guest": 3}, "lowest_empty_orbital": {"eV": 7.99, "percent_on_the_guest": 13}}}}}, "structure": {"host": {"relaxed_in": "r²SCAN", "relaxed_by": "our DFT code", "cell": {"a": 8.885, "b": 5.501, "c": 4.856}, "sites": [["Si", "8b", 0.1768, 0.1507, 0], ["O", "4a", 0, 0.2111, 0.0515], ["N", "8b", 0.2182, 0.1241, 0.6551]], "starting_structure": "a measured one from the Crystallography Open Database"}, "defect_in_r²SCAN": {"supercell_vectors_Å": [[8.885, -5.501, 0.0], [-8.885, -5.501, 0.0], [0.0, -5.501, -9.712]], "the_16_nearest_atoms_from_the_guest_by_charge_Å": {"+1, not settled": [["O", 0.0, -2.21, 0.12], ["O", -0.01, 0.81, -2.11], ["N", 1.88, 1.25, 0.65], ["N", -1.89, 1.25, 0.65], ["O", -0.01, 0.77, 2.53], ["Si", 2.91, 0.05, -0.07], ["Si", -2.92, 0.05, -0.07], ["N", -2.5, -1.45, 0.69], ["N", 2.5, -1.45, 0.69], ["N", 2.48, -0.1, -1.73], ["N", -2.51, -0.1, -1.74], ["Si", 1.58, 1.14, 2.37], ["Si", -1.59, 1.14, 2.36], ["Si", 1.58, -2.69, -0.08], ["Si", -1.58, -2.69, -0.08], ["O", 0.0, 3.12, 0.18]], "-1, not settled": [["O", -0.01, 1.74, -0.38], ["O", 0.0, -0.54, -2.06], ["N", -1.87, -0.84, 0.74], ["N", 1.87, -0.85, 0.74], ["O", 0.0, -0.4, 2.67], ["O", 0.0, -2.69, 0.19], ["Si", -2.83, 0.44, 0.02], ["Si", 2.84, 0.44, 0.03], ["Si", -1.6, -2.41, 0.01], ["Si", 1.6, -2.41, 0.01], ["Si", 1.6, -0.74, -2.4], ["Si", -1.6, -0.74, -2.4], ["Si", -1.59, -0.72, 2.45], ["Si", 1.59, -0.71, 2.45], ["N", -2.46, 0.53, -1.65], ["N", 2.47, 0.53, -1.65]], "-3, not settled": [["O", -0.01, -0.06, 1.82], ["O", -0.01, -2.22, -0.01], ["N", 1.8, 1.46, 0.58], ["N", -1.82, 1.46, 0.58], ["Si", 2.8, 0.28, -0.17], ["N", 2.45, -1.26, 0.59], ["Si", 1.15, 1.21, 2.28], ["Si", -1.18, 1.21, 2.28], ["Si", -2.82, 0.28, -0.17], ["N", -2.47, -1.27, 0.59], ["O", -0.01, -0.05, -2.94], ["N", 2.36, 0.09, -1.81], ["N", -2.39, 0.09, -1.81], ["Si", 1.59, -2.54, -0.17], ["Si", -1.61, -2.54, -0.17], ["Si", 1.15, 1.2, -2.61]]}}}, "notes": {"on all the methods": ["Charges from +1 to −3 were calculated, in a supercell of 80 atoms whose images lie 10.4 Å apart. There, at one mean-value k-point, away from Γ, VASP relaxed 85 defect structures with PBEsol, and then, with r²SCAN, the best at each charge that the defect held. A relaxation stops, often at its first step in the second functional, once it is predicted to gain under 4 meV more in the first or 8 meV in the second (16 after its first step), and that gain is counted. One that runs out of steps may have up to 50 meV left. The size correction (after Kumagai and Oba) uses a static permittivity of 5.4 to 6.5 by axis. Of the structures in PBEsol, 48 began from random places, at charges of +1, −1, −2 and −3, and two of these came to no usable end. Where PBEsol left other forms near the best there, the lowest few were relaxed in r²SCAN too. Last, three in PBEsol began from the best structure of a nearby charge. That stage, with its finds carried to nearby charges, lowered the first supercell's own state by 0.18 eV at 0, 0.86 eV at −1, 0.42 eV at −2 and 0.78 eV at −3. Since the first supercell's size can decide between close structures, five more of them, at charges of +1, −1 and −3, were relaxed in r²SCAN in a larger one too. No clearly lower state came of that.", "Only its likeliest places and some random ones were calculated, so a lower one may have been missed.", "A guest that takes a host atom's site, and leaves that atom between the others, can count as this defect too, but the search often misses such forms. The values aren't compared with those of the two as separate defects, which may cost less.", "Only the nearest neighbours are listed, so longer bonds may be left out.", "Every value leaves out spin–orbit coupling, which in r²SCAN hardly changes the host's gap.", "The host was relaxed with its symmetry kept. On a coarser k-mesh that both codes took, VASP's gap with the supercell's PAW files differs from our DFT code's in HSE06 by +0.005 eV (+0.1%), and in DD-RSH-CAM by +0.015 eV (+0.2%).", "DD-RSH-CAM's share of exact exchange comes from the electronic permittivity in r²SCAN, and wasn't made self-consistent. Fitted to the screening in the random-phase approximation on r²SCAN's bands, its inverse range is 1.41 Å⁻¹.", "The search can still miss a lower structure. In 91 settled defects of a random sample, twelve further random starting structures at each charge that they held lowered the least energy at some Fermi level by over 0.1 eV in 11, in r²SCAN's first supercell. The median of those falls was 0.4 eV (17% of the gap), and the largest 1.9 eV. Counting unstable charges too, 27 of 424 states fell by over 0.1 eV. This record's values include no such further random structures.", "At a charge of 0 and −2, the stage with random starts replaced the search's earlier state, for a gain of under 0.5 eV. That earlier state didn't go on to any larger supercell or hybrid, where it could be the lower. ", "To scale any error here, 0.1 eV is 1.5% of this crystal's gap in HSE06. The tests and other runs of ours that the methods' notes cite mostly used earlier builds of the programs."], "on r²SCAN": ["Aligned by the mean electrostatic potential, HSE06's valence-band top lies 0.72 eV below r²SCAN's, and its conduction-band bottom 0.27 eV above r²SCAN's, whose gap is 5.63 eV with the supercell's settings. Unless it is said below, a deep level stays put while those edges move, so its depth changes by that edge's shift.", "With r²SCAN, VASP also relaxed the states that are stable or nearly so in a larger supercell, of 160 atoms whose images lie 13.2 Å apart, and corrected them likewise. That changed their energies by −0.01 eV at +1, +0.02 eV at 0, +0.02 eV at 0 with the electron trapped, +0.13 eV at −1, +0.17 eV at −2 and +0.24 eV at −3. The results include those changes, while the structures and the relaxation that follows a capture are the first cell's. Any other charge takes the change of the nearest one that was repeated without a trapped carrier. Counting from the valence-band top, the first cell alone gave (+1/−1) at 5.19 eV; (−1/−3) at 6.46 eV. Not all of that is settled.", "At a charge of +1, it has 3 O at 2.21 to 2.64 Å and 2 N at 2.36 Å.", "From its element at 0 K, whatever else that would form, it costs 1.27 eV less.", "The following capture's numbers are only for information, and aren't settled, since the energy of one of its two charges isn't. At a charge of 0 the defect can capture a hole from the valence-band top, which frees 5.46 eV. The atoms then move, by 3.4 amu^½ Å in mass-weighted distance, and give 3.01 eV to phonons, so the emission peaks at 2.45 eV. Of that relaxation, 0.26 eV is the correction for the cell's size, mostly for the ions' polarisation beyond it. The motion and its forces are only those within the cell. By the forces that set off that motion, the phonons' mean energy is 66 meV, and so the Huang–Rhys factor is 46. That makes the band 1.05 eV wide at half its height in the cold, and 1.13 eV at 300 K. The two states' parabolas cross 0.50 eV up, which is the classical barrier to capture without light. Any error in HSE06's gap passes into these energies. This capture is at the level (+1/0), 5.46 eV above the valence-band top and 1.15 eV below the conduction-band bottom. That isn't among the levels above, since the state at a charge of 0 misses being stable by 0.20 eV where it comes nearest. In that state the electron traps itself. 29% of its orbital is on one O, with 26% in all on two Si and 24% in all on two N nearby. The O's 2 bonds to Si, of 1.66 Å, lengthen by 0.06 Å, and its bond to Li, of 2.21 Å, shortens by 0.34 Å. The O moves 0.52 Å relative to those neighbours.", "At a charge of −3 the search's last stage found a form 0.2 eV lower in PBEsol. It isn't counted, since it moved atoms too far out for this cell, may have distorted the crystal as a whole, or didn't settle in r²SCAN, so such a state isn't ruled out, and the energy and levels at that charge may be off by as much. At a charge of −1 or −3 the defect has more electrons than its kind usually holds. The extra electrons may be trapped on the host's atoms beside it, and no run shows whether they would be lower if trapped far away. The search stops at a charge of −3, though the defect may have room for more electrons. So a level may be missing, and the formation energy too high where the Fermi level is high.", "At a charge of −3 a lower form was found that couldn't be counted, so its energy and levels aren't settled. A charge more negative than 0 would be unusual for this defect, and isn't counted. Whether a charge more negative than +1 is stable isn't known, since that turns on an energy that this method can't give.", "These numbers aren't settled, and are only for information. The charges that came out stable are +1, −1 and −3. With the Fermi level at the valence-band top, the formation energy came out at 2.66 eV at a charge of 0, 7.72 eV at −1, 14.44 eV at −2 and 20.77 eV at −3. Counted from the valence-band top, the runs put the level (+1/−1) at 5.26 eV and the level (−1/−3) at 6.52 eV.", "N₂ and O₂ are taken as no richer than at 1000 K and 1 bar, and all else is at 0 K. With the Fermi level less than 2.80 eV above the valence-band top its energy is below zero, so it would form until it had pushed the Fermi level back.", "HSE06 often makes so wide a gap too narrow, by a few tenths of an eV or, in the widest, by over 2 eV, so levels may lie further from one edge or both than is given, and one just inside the true gap may be missed. The edges' error also passes into the formation energies of charged states, and of those with a shallow or localised carrier.", "The chemical potentials rest on energies at 0 K in r²SCAN, by our DFT code, of the elements, the host and any competing phases, each relaxed within its symmetry and searched for lower magnetic states in small cells. Those phases were picked from lists of known and predicted crystals by earlier calculations and learned potentials' estimates, so one may have been missed. Unmeasured cells that seem to be only the host with a little of the guest weren't counted.", "Between the charges +1 and −1 this Li's Bader charge changes by only 0.03 e, so the carriers that make that difference probably lie mostly on the host's atoms.", "Between the charges −1 and −3 this Li's Bader charge changes by only 0.01 e, so the carriers that make that difference probably lie mostly on the host's atoms."], "on HSE06": ["Our DFT code then relaxed the perfect cell and six of the defect's structures in HSE06, on the same lattice. The perfect cell's atoms hardly moved. The valence-band top and the gap of 6.60 eV are HSE06's by our DFT code for the crystal's own cell, whose atoms were relaxed likewise, but on a k-mesh and with its symmetry kept. That narrowed the gap by 0.02 eV.", "The study in r²SCAN has these doubts. At a charge of −3 a lower form was found that couldn't be counted, so its energy and levels aren't settled. A charge more negative than 0 would be unusual for this defect, and isn't counted. Whether a charge more negative than +1 is stable isn't known, since that turns on an energy that this method can't give. The hybrid started only from its structures, so a level beside a charge of −1 and −3 isn't settled here either.", "At each structure's end our DFT code searched for a lower electronic state, with the net spin free. The atoms were held in that search, so it can miss a state that is lower only once they have moved. For the states that count it found none more than 0.03 eV lower.", "With r²SCAN, VASP also relaxed the states that are stable or nearly so in a larger supercell, of 160 atoms whose images lie 13.2 Å apart, and corrected them likewise. That changed their energies by −0.01 eV at +1, +0.02 eV at 0, +0.13 eV at −1, +0.17 eV at −2 and +0.24 eV at −3. HSE06 wasn't run in that cell, and its energies at those charges are given the same changes. Any other charge takes the change of the nearest one that was repeated without a trapped carrier. Where its own electron is spread and not trapped, that state takes the change of the one without it.", "As the Fermi level rises through the gap, the defect's charge seems to go from +1 to −1, then −3. (+1/−1) isn't settled, and came out 5.22 eV above the valence-band top and 1.38 eV below the conduction-band bottom. It takes more than one electron at once (negative U), and there the charge 0 lies 0.81 eV higher. (−1/−3) isn't settled, and came out 6.51 eV above the valence-band top and 0.09 eV below the conduction-band bottom. It takes more than one electron at once (negative U), and there the charge −2 lies 0.16 eV higher.", "Counting from the valence-band top, the study from r²SCAN's energies, in HSE06's gap of 6.62 eV on r²SCAN's structure, has (+1/−1) at 5.26 eV; (−1/−3) at 6.52 eV. Not all of that study's levels are settled.", "At a charge of +1, it has 3 O at 2.22 to 2.64 Å and 2 N at 2.36 Å.", "The defect's own relaxation in HSE06 gained 0.00 eV at +1, 0.01 eV at 0, 0.01 eV at −1, 0.05 eV at −2 and 0.01 eV at −3.", "The following capture's numbers are only for information, and aren't settled, since one of its two states isn't counted as stable. At a charge of −3 the defect can capture a hole from the valence-band top, which frees 6.34 eV. The atoms then rearrange, by 12.3 amu^½ Å in mass-weighted distance, and give 2.52 eV to phonons, so the emission peaks at 3.82 eV. Of that relaxation, 0.18 eV is the correction for the cell's size, mostly for the ions' polarisation beyond it. The motion and its forces are only those within the cell. An atom moves by 1.5 Å or more, even to the nearest copy of the final structure. Any error in HSE06's gap passes into these energies. So this capture's relaxation probably includes a step from one well to another, which one pair of parabolas doesn't describe, and no phonon energy, Huang–Rhys factor, barrier or width is given. This capture is at the level (−2/−3), 6.34 eV above the valence-band top and 0.25 eV below the conduction-band bottom. That isn't among the levels above, since the state at a charge of −2 misses being stable by 0.16 eV where it comes nearest.", "At a charge of −3 the search's last stage found a form 0.2 eV lower in PBEsol. It isn't counted, since it moved atoms too far out for this cell, may have distorted the crystal as a whole, or didn't settle in r²SCAN, so such a state isn't ruled out, and the energy and levels at that charge may be off by as much. That near the conduction-band bottom, and at so high a charge, (−1/−3) may not lie in the gap at all, given the error of the correction for the cell's size. At a charge of −1 or −3 the defect has more electrons than its kind usually holds. The extra electrons may be trapped on the host's atoms beside it, and no run shows whether they would be lower if trapped far away. The search stops at a charge of −3, though the defect may have room for more electrons. So a level may be missing where the Fermi level is high.", "HSE06 often makes so wide a gap too narrow, by a few tenths of an eV or, in the widest, by over 2 eV, so levels may lie further from one edge or both than is given, and one just inside the true gap may be missed."], "on DD-RSH-CAM": ["Our DFT code then relaxed the perfect cell and six of the defect's structures in DD-RSH-CAM, on the same lattice. The perfect cell's atoms moved by up to 0.09 Å, which gained 0.27 eV, and the defect's structures were given the same moves beforehand. The valence-band top and the gap of 8.13 eV are DD-RSH-CAM's by our DFT code for the crystal's own cell, whose atoms were relaxed likewise, but on a k-mesh and with its symmetry kept. That narrowed the gap by 0.09 eV. DD-RSH-CAM's share of exact exchange falls from 100% at short range to 31% at long range, which is the inverse of the crystal's electronic permittivity, and is half way between at 0.3 Å.", "The study in r²SCAN has these doubts. At a charge of −3 a lower form was found that couldn't be counted, so its energy and levels aren't settled. A charge more negative than 0 would be unusual for this defect, and isn't counted. Whether a charge more negative than +1 is stable isn't known, since that turns on an energy that this method can't give. The hybrid started only from its structures, so a level beside a charge of −1 and −3 isn't settled here either.", "At each structure's end our DFT code searched for a lower electronic state, with the net spin free. The atoms were held in that search, so it can miss a state that is lower only once they have moved. For the states that count it found none more than 0.03 eV lower.", "With r²SCAN, VASP also relaxed the states that are stable or nearly so in a larger supercell, of 160 atoms whose images lie 13.2 Å apart, and corrected them likewise. That changed their energies by −0.01 eV at +1, +0.02 eV at 0, +0.13 eV at −1, +0.17 eV at −2 and +0.24 eV at −3. DD-RSH-CAM wasn't run in that cell, and its energies at those charges are given the same changes. Any other charge takes the change of the nearest one that was repeated without a trapped carrier. Where its own electron is spread and not trapped, that state takes the change of the one without it.", "As the Fermi level rises through the gap, the defect's charge seems to go from +1 to −1, then −3. (+1/−1) isn't settled, and came out 6.42 eV above the valence-band top and 1.71 eV below the conduction-band bottom. It takes more than one electron at once (negative U), and there the charge 0 lies 0.85 eV higher. (−1/−3) isn't settled, and came out 7.78 eV above the valence-band top and 0.34 eV below the conduction-band bottom. It takes more than one electron at once, but there the charge −2 lies 0.01 eV higher, so near that a negative U isn't shown.", "Counting from the valence-band top, the study from r²SCAN's energies, in HSE06's gap of 6.6 eV, has (+1/−1) at 5.26 eV; (−1/−3) at 6.52 eV. That puts (+1/−1) 1.35 eV and (−1/−3) 0.09 eV below HSE06's conduction-band bottom. Not all of that study's levels are settled.", "At a charge of +1, it has 3 O at 2.28 to 2.62 Å and 2 N at 2.39 Å. At a charge of −1, it has 1 O at 1.76 Å, and one O atom has moved 1.3 Å towards it.", "The defect's own relaxation in DD-RSH-CAM gained 0.01 eV at +1, 0.05 eV at 0, 0.08 eV at −1, 0.24 eV at −2 and 0.06 eV at −3.", "The following capture's numbers are only for information, and aren't settled, since one of its two states isn't counted as stable. At a charge of −3 the defect can capture a hole from the valence-band top, which frees 7.77 eV. The atoms then rearrange, by 12.2 amu^½ Å in mass-weighted distance, and give 2.92 eV to phonons, so the emission peaks at 4.85 eV. Of that relaxation, 0.16 eV is the correction for the cell's size, mostly for the ions' polarisation beyond it. The motion and its forces are only those within the cell. An atom moves by 1.5 Å or more, even to the nearest copy of the final structure. Any error in DD-RSH-CAM's gap passes into these energies. So this capture's relaxation may include a step from one well to another, which one pair of parabolas doesn't describe, and no phonon energy, Huang–Rhys factor, barrier or width is given. This capture is at the level (−2/−3), 7.77 eV above the valence-band top and 0.36 eV below the conduction-band bottom. That isn't among the levels above, since the state at a charge of −2 misses being stable by 0.01 eV where it comes nearest. In that state, with one unpaired electron and 51% of the atoms' spin on two Si, it has 2 O at 1.81 to 2.11 Å, and one O atom has moved 1.5 Å off its site.", "At a charge of −3 the search's last stage found a form 0.2 eV lower in PBEsol. It isn't counted, since it moved atoms too far out for this cell, may have distorted the crystal as a whole, or didn't settle in r²SCAN, so such a state isn't ruled out, and the energy and levels at that charge may be off by as much. At a charge of −1 or −3 the defect has more electrons than its kind usually holds. The extra electrons may be trapped on the host's atoms beside it, and no run shows whether they would be lower if trapped far away. The search stops at a charge of −3, though the defect may have room for more electrons. So a level may be missing where the Fermi level is high.", "In our tests on oxides of Zn, Cd or main-group metals, DD-RSH-CAM's gap was usually wider than the measured one, in nine of them by 0.7 eV on average. So this gap may be too wide, and levels may lie nearer one edge or both than is given."]}, "run_times": ["HSE06 single point, with a search for lower states, in our DFT code, 2 runs (80 to 81 atoms): 15 to 17 s each on one H200.", "HSE06 relaxation, with a search for lower states, in our DFT code, 7 runs (80 to 81 atoms): 10 to 19 s each on one H200.", "HSE06 band edges of the host in our DFT code (10 atoms): 11 s on 16 vCPUs (AMD EPYC).", "HSE06 relaxation of the host's own cell in our DFT code (10 atoms): 100 s on 8 vCPUs (Intel Xeon).", "HSE06 band edges of the host in our DFT code (10 atoms): 27 s on 8 vCPUs (Intel Xeon).", "DD-RSH-CAM single point, with a search for lower states, in our DFT code, 2 runs (80 to 81 atoms): 17 to 21 s each on one H200.", "DD-RSH-CAM relaxation, with a search for lower states, in our DFT code, 7 runs (80 to 81 atoms): 17 to 33 s each on one H200.", "DD-RSH-CAM band edges of the host in our DFT code (10 atoms): 16 s on 16 vCPUs (AMD EPYC).", "DD-RSH-CAM relaxation of the host's own cell in our DFT code (10 atoms): 52 s on 8 vCPUs (AMD EPYC).", "DD-RSH-CAM band edges of the host in our DFT code (10 atoms): 79 s on 8 vCPUs (Intel Xeon).", "HSE06 relaxation, with a search for lower states, in our DFT code (81 atoms): 422 s on 8 vCPUs (AMD EPYC).", "DD-RSH-CAM relaxation, with a search for lower states, in our DFT code (81 atoms): 629 s on 8 vCPUs (AMD EPYC).", "HSE06 single point of a reference in our DFT code (1 atoms): 10 s on 8 vCPUs (AMD EPYC).", "r²SCAN single point, with a search for lower states, in our DFT code, 4 runs (80 to 81 atoms): 33 to 55 s each on 8 vCPUs (AMD EPYC).", "r²SCAN single point of a reference in our DFT code (1 atoms): 3 s on 8 vCPUs (AMD EPYC).", "G₀W₀ of the host in our DFT code (10 atoms): 10 s on 16 vCPUs (AMD EPYC).", "G₀W₀ of a doped supercell in our DFT code, 2 runs (81 atoms): 102 to 257 s each on 16 vCPUs (Intel Xeon)."]}